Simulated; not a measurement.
{"formula": "U2RhC2", "space_group": "I4/mmm", "property": "plasma frequency and Fermi velocity", "method": {"name": "r²SCAN", "program": "The DFT code and BoltzTraP2 26.3.1", "known_error": "In our tests on 28 metals, its plasma frequencies missed the measured ones by 13% in the median and were mostly too high, most of all in the magnets Fe and FeSn, at 1.7 and 2.6 times the measured."}, "notes": ["BoltzTraP2 interpolated the bands from 638 irreducible k-points. The sums over the Fermi surface are at 300 K, without spin–orbit coupling. The plasma frequency is Drude's, unscreened. All electrons are taken to have one mean free path λ, which isn't calculated. Correlations that make electrons heavier are left out.", "In reality an actinide's 5f bands are much changed by spin–orbit coupling and by correlation, which are left out, so these figures are only a rough guide wherever those bands reach the Fermi level.", "These are the figures of the magnetic order that is given, and can change much with that order.", "The remaining notes are on the crystal's structure and ground state.", "A partly filled 5f shell has several states in r²SCAN, and a calculation can end in one that is up to 0.1 eV per atom above the lowest, with another gap and another ranking of the magnetic orders. In our tests, r²SCAN's volumes for metals with moments on uranium ran from 4% too small to 7% too large. In our tests against measurement, r²SCAN bound uranium's carbides too weakly, by 0.05 to 0.3 eV per atom, and most where they have least carbon.", "DFT can miss strong correlation in the 5f bands of uranium, so the real states at the Fermi level may be quite different.", "r²SCAN can give a metal moments that are too large, or that the real one lacks, and can choose the wrong order."], "caution": "The crystal's structure or ground state is in some doubt; see the notes after the results.", "values": {"plasma_frequency_eV": 2.69, "rms_fermi_velocity_1e5_m_per_s": 2.46, "resistivity_times_mean_free_path_1e-16_ohm_m2": 20.0, "lowest_plasma_frequency_eV": 1.72, "highest_plasma_frequency_eV": 3.06, "resistivity_times_mean_free_path_along_best_axis_1e-16_ohm_m2": 17.0, "resistivity_times_mean_free_path_along_worst_axis_1e-16_ohm_m2": 30.7, "spin_polarisation_of_current_percent": 10}, "structure": {"cell": {"a": 3.476, "c": 12.583}, "sites": [["U", "4e", 0, 0, 0.3541], ["Rh", "2a", 0, 0, 0], ["C", "4e", 0, 0, 0.1702]], "relaxed_in": "r²SCAN", "starting_structure": "a calculated one from the Materials Project"}, "ground_state": {"method": "r²SCAN", "program": "dft", "energy_above_hull_meV_per_atom": 0, "magnetic_order": "ferromagnetic"}, "notes_on_the_results": {"notes": ["The plasma frequency is 3.06 eV in the ab plane and 1.72 along c, with a root mean square of 2.69.", "The resistivity times λ is 17.0 × 10⁻¹⁶ Ω m² in the ab plane and 30.7 along c, with a harmonic mean of 20.0.", "The mean plasma frequency is 1.99 eV for the majority spin and 1.80 eV for the minority spin, which add in squares. In these sums the two spins have 0.60 and 0.09 states per eV and atom, with root-mean-square velocities of 1.96 and 4.52 × 10⁵ m/s. With one relaxation time, the current's spin polarisation is 10%, in favour of the majority spin.", "The remaining notes are on the crystal's structure and ground state.", "The ground state's moments on uranium are the spins alone, without the orbital moments that spin–orbit coupling brings. The real moments on uranium, and their order, may be quite different, and in many such metals they vanish.", "Spin–orbit coupling takes the ground state's density of states at the Fermi level from 0.71 to 1.13 per eV per atom. So large a change may come from a sharp peak, and is then unreliable."]}, "run_times": {"this_property": ["r²SCAN single point with band energies (5 atoms, 1,176 k-points, bands at 108 k-points, spin-polarised): 43 s on 4 vCPUs (AMD EPYC).", "r²SCAN single point with band energies, 4 runs (5 atoms, 1,176 k-points, spin-polarised): from 18 s (bands at 244 k-points) to 22 s (bands at 638 k-points) on 16 vCPUs (AMD EPYC), summing to 80 s.", "BoltzTraP2, band interpolation and Boltzmann transport, 3 runs (5 atoms): from 6 s (10 bands, 108 irreducible k-points) to 8 s (11 bands, 638 irreducible k-points) on 4 vCPUs (AMD EPYC), summing to 21 s.", "Together these used 26 vCPU-minutes."]}}